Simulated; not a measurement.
{"material": "Ta₅B₆ on CdZnTe₂(001)", "family": "metallic compounds on III–V and II–VI semiconductors", "design": {"semiconductor": "CdZnTe2", "face": "(001)", "contact": "Ta5B6"}, "name": "Ta₅B₆ on CdZnTe₂(001)", "semiconductor": "CdZnTe2", "semiconductor_face": "(001)", "contact": "Ta5B6", "contact_structure": "relaxed from COD 1511648", "contact_space_group": "Cmmm", "spin": "none, so any magnetic order is left out", "terminating_element": null, "segregated_element": null, "method": "Periodic cells of alternating semiconductor and contact, each with two interfaces and its own orientation of the contact, which takes the strain. The learned potential PET-MAD chose each cell's endings and arrangement. Our DFT code then relaxed all but the semiconductor's middle in r²SCAN (PAW, 480 eV). A barrier joins r²SCAN's Fermi level to the bulk's HSE06 band edges through the electrostatic potential in that middle, with spin–orbit coupling in the valence edge. It and the interface energy are means of the cell's two interfaces. The interface energy is against the bulk semiconductor and the strained contact, whose strain energy is the learned potential's, at the chemical potentials given, which are in the middle of any range that is left free, and against the pure element for any added atoms. That with no reservoir has each cell at the potentials that favour it least, of those that the two crystals allow with the difference between the two mixed elements held as given. A relaxation has settled once its forces are under 0.12 eV/Å and the next step promises under 0.03 eV, or once they are under 0.35 eV/Å and two steps have gained under 0.03 eV.", "check_against_measurements": {"summary": "This method failed its comparison with measurements on such contacts. Against 47 published barriers of cleanly laid contacts on III–V crystals, nearly all pure metals and two on an antimony-covered face, it was 0.30 eV off (root mean square), and 0.19 eV too low on average. The difference between two contacts on one crystal was 0.22 eV off, which is worse than the 0.17 eV of predicting none, though the difference between two semiconductors under one metal did beat that. These compounds, the ordered alloys and interface energies are unchecked. So these values are this method's, and aren't known to be a real contact's.", "properties": {}}, "notes": ["with one cell, the barrier is that of the arrangement found, and another search could give a different one", "every interface is clean and at 0 K; the search lets the outer 3 to 4 Å of each crystal mix, which for a reactive metal can take up most or all of the contact, as that may be only 11 Å thick", "the search is short and can miss the lowest arrangement, and the barriers have no image lowering or band bending", "the k-mesh is shifted to leave out the zone's centre, so states at a band's very edge aren't sampled; a negative barrier means that the Fermi level lies in the band, and its size is rough", "VASP supplied the band edges' small steps from the k-mesh to the true extrema, and the spin–orbit shift", "the two mixed elements' chemical potentials differ as the energies of formation of CdTe and ZnTe do, or as nearly as the contact allows", "CdZnTe₂ is an ordered crystal, which stands for the alloy with equal parts", "a parent compound's calculated gap is 0.2 to 0.4 eV too narrow, so this crystal's is probably narrower than the real alloy's", "the comparison with measurements above has no II–VI crystal; in a separate one, electron barriers on ZnS, ZnTe and CdTe were nearly 0.4 eV too low"], "caution": "Some of these results are doubtful; see the notes after them.", "electron_barrier_eV": 1.43, "hole_barrier_eV": 0.05, "hse06_band_gap_eV": 1.48, "interface_energy_J_per_m2": 1.36, "interface_energy_with_no_reservoir_J_per_m2": 2.56, "values_are": "means over the cells", "cells_without_a_result": 0, "barrier_standard_error_eV": 0.14, "barrier_standard_error_is": "from the difference between a cell's two interfaces", "chemical_potentials_against_the_elements_eV": {"Cd": -0.56, "Zn": -0.56, "Te": -0.56, "Ta": -0.93, "B": -0.78}, "cells": [{"contact_face": "(010)", "contact_strains_percent": [0.5, -3.9], "area_angstrom2": 39.9, "formula": "B24Cd7Ta24Te18Zn7", "electron_barrier_eV": 1.43, "hole_barrier_eV": 0.05, "interface_energy_J_per_m2": 1.36, "rough_electron_barriers_at_the_semiconductors_upper_and_lower_faces_from_the_field_in_its_middle_eV": [1.28, 1.57], "k_mesh": [4, 4, 1], "largest_force_eV_per_angstrom": 0.053, "relaxation_settled": true, "thickest_mixed_layer_angstrom": 0.0, "contact_atoms": 48, "contact_atoms_over_3.6_angstrom_from_the_semiconductors": 36, "structure_from_the_learned_potential": {"lattice_angstrom": [[4.468, 4.468, 0.0], [-4.468, 4.468, 0.0], [3.349, -1.105, 40.525]], "species": ["Ta", "Ta", "Ta", "Ta", "B", "B", "B", "B", "B", "B", "B", "B", "Ta", "Ta", "Ta", "Ta", "Te", "Te", "Cd", "Te", "Te", "Zn", "Zn", "Te", "Te", "Cd", "Cd", "Te", "Te", "Zn", "Zn", "Te", "Te", "Cd", "Cd", "Te", "Te", "Zn", "Zn", "Te", "Te", "Cd", "Cd", "Te", "Te", "Zn", "Te", "Te", "Ta", "Ta", "Ta", "Ta", "B", "B", "B", "B", "B", "B", "B", "B", "Ta", "Ta", "Ta", "Ta", "Ta", "Ta", "Ta", "Ta", "B", "B", "B", "B", "B", "B", "B", "B", "Ta", "Ta", "Ta", "Ta"], "cartesian_positions_angstrom": [[1.092, 1.132, -17.03], [1.093, 5.6, -17.03], [3.335, 3.357, -17.03], [-1.133, 3.358, -17.029], [1.096, 7.829, -16.252], [-1.133, 5.598, -16.249], [3.334, 5.596, -16.249], [1.095, 3.36, -16.249], [-2.254, 4.48, -15.366], [2.213, 4.475, -15.365], [-0.02, 6.711, -15.232], [-0.02, 2.243, -15.231], [2.214, 6.71, -14.461], [2.215, 2.242, -14.461], [4.449, 4.475, -14.454], [-0.02, 4.477, -14.454], [2.212, 4.498, -12.495], [-2.259, 4.455, -12.493], [2.229, 6.68, -10.001], [0.334, 2.229, -9.355], [-0.344, 6.699, -9.353], [0.002, -0.006, -7.866], [-0.0, 4.463, -7.868], [2.234, 4.468, -6.376], [-2.234, 4.468, -6.376], [2.234, 2.234, -4.653], [2.234, 6.702, -4.653], [0.0, 6.702, -2.929], [0.0, 2.234, -2.929], [0.0, 0.0, -1.464], [0.0, 4.468, -1.464], [2.234, 4.468, 0.0], [-2.234, 4.468, 0.0], [2.234, 2.234, 1.724], [2.234, 6.702, 1.724], [0.0, 6.702, 3.447], [0.0, 2.234, 3.447], [0.0, 0.0, 4.912], [0.0, 4.468, 4.912], [2.234, 4.468, 6.376], [-2.234, 4.468, 6.376], [2.247, 2.232, 8.117], [2.245, 6.704, 8.12], [0.009, 6.917, 9.861], [0.01, 2.022, 9.862], [0.048, 4.47, 10.311], [-2.219, 4.483, 12.723], [2.168, 4.482, 12.723], [2.212, 6.721, 14.689], [2.212, 2.254, 14.689], [4.446, 4.488, 14.694], [-0.022, 4.488, 14.698], [-0.022, 6.722, 15.474], [-0.022, 2.254, 15.474], [2.215, 4.489, 15.6], [-2.259, 4.489, 15.601], [1.092, 7.836, 16.485], [3.332, 5.608, 16.486], [1.094, 3.368, 16.488], [-1.138, 5.608, 16.488], [3.332, 3.368, 17.268], [1.09, 1.141, 17.268], [-1.137, 3.368, 17.268], [1.091, 5.609, 17.269], [1.095, 3.373, 19.11], [-1.14, 5.607, 19.11], [3.328, 5.607, 19.11], [1.095, 7.841, 19.11], [1.095, 5.607, 19.866], [3.329, 3.374, 19.866], [-1.139, 3.374, 19.865], [1.095, 1.139, 19.866], [-0.022, 4.49, 20.899], [2.212, 2.256, 20.899], [2.212, 6.724, 20.899], [4.446, 4.49, 20.899], [2.211, 4.49, 21.653], [-0.022, 6.725, 21.653], [-0.022, 2.257, 21.653], [-2.256, 4.49, 21.653]]}, "structure_relaxed_in_r2scan": {"lattice_angstrom": [[4.468, 4.468, 0.0], [-4.468, 4.468, 0.0], [3.346, -1.11, 40.535]], "species": ["Ta", "Ta", "Ta", "Ta", "B", "B", "B", "B", "B", "B", "B", "B", "Ta", "Ta", "Ta", "Ta", "Te", "Te", "Cd", "Te", "Te", "Zn", "Zn", "Te", "Te", "Cd", "Cd", "Te", "Te", "Zn", "Zn", "Te", "Te", "Cd", "Cd", "Te", "Te", "Zn", "Zn", "Te", "Te", "Cd", "Cd", "Te", "Te", "Zn", "Te", "Te", "Ta", "Ta", "Ta", "Ta", "B", "B", "B", "B", "B", "B", "B", "B", "Ta", "Ta", "Ta", "Ta", "Ta", "Ta", "Ta", "Ta", "B", "B", "B", "B", "B", "B", "B", "B", "Ta", "Ta", "Ta", "Ta"], "cartesian_positions_angstrom": [[1.092, 1.132, -17.033], [1.092, 5.599, -17.031], [3.334, 3.358, -17.032], [-1.135, 3.359, -17.031], [1.092, 7.828, -16.246], [-1.137, 5.6, -16.241], [3.333, 5.597, -16.243], [1.094, 3.358, -16.245], [-2.256, 4.483, -15.357], [2.215, 4.476, -15.356], [-0.021, 6.714, -15.231], [-0.018, 2.246, -15.232], [2.214, 6.714, -14.443], [2.212, 2.246, -14.434], [4.448, 4.48, -14.438], [-0.02, 4.479, -14.437], [2.213, 4.497, -12.481], [-2.251, 4.464, -12.481], [2.23, 6.691, -9.935], [0.337, 2.234, -9.364], [-0.344, 6.703, -9.363], [0.001, -0.0, -7.864], [-0.001, 4.468, -7.865], [2.234, 4.468, -6.376], [-2.234, 4.468, -6.376], [2.234, 2.234, -4.653], [2.234, 6.702, -4.653], [0.0, 6.702, -2.929], [0.0, 2.234, -2.929], [0.0, 0.0, -1.464], [0.0, 4.468, -1.464], [2.234, 4.468, 0.0], [-2.234, 4.468, 0.0], [2.234, 2.234, 1.724], [2.234, 6.702, 1.724], [0.0, 6.702, 3.447], [0.0, 2.234, 3.447], [0.0, 0.0, 4.912], [0.0, 4.468, 4.912], [2.234, 4.468, 6.376], [-2.234, 4.468, 6.376], [2.238, 2.233, 8.102], [2.239, 6.703, 8.103], [0.002, 6.92, 9.869], [0.004, 2.027, 9.871], [0.023, 4.473, 10.153], [-2.238, 4.483, 12.732], [2.188, 4.487, 12.73], [2.208, 6.72, 14.682], [2.208, 2.251, 14.683], [4.443, 4.487, 14.678], [-0.025, 4.486, 14.69], [-0.026, 6.721, 15.476], [-0.026, 2.25, 15.475], [2.211, 4.484, 15.602], [-2.263, 4.487, 15.603], [1.089, 7.838, 16.487], [3.331, 5.606, 16.489], [1.092, 3.367, 16.488], [-1.14, 5.608, 16.492], [3.331, 3.367, 17.277], [1.089, 1.14, 17.278], [-1.138, 3.367, 17.275], [1.09, 5.608, 17.275], [1.093, 3.371, 19.135], [-1.143, 5.602, 19.137], [3.324, 5.602, 19.137], [1.092, 7.838, 19.135], [1.091, 5.604, 19.864], [3.326, 3.369, 19.864], [-1.142, 3.369, 19.864], [1.092, 1.136, 19.864], [-0.026, 4.487, 20.914], [2.209, 2.252, 20.914], [2.209, 6.72, 20.914], [4.442, 4.487, 20.914], [2.207, 4.485, 21.644], [-0.024, 6.722, 21.642], [-0.024, 2.254, 21.642], [-2.261, 4.485, 21.644]]}}], "notes_on_the_results": {"notes": ["in cell 1 the two interfaces together are rich in the semiconductor's anions, as the search could choose among a face's endings and add atoms; a real contact with fewer to draw on could have another barrier", "at hole barriers under −0.02 eV the Fermi level is inside r²SCAN's own valence band, whose holes may hold the barrier up", "the search could add or remove atoms at the chemical potentials given, as if from a reservoir, and the interface energy includes what that gained; had the two crystals been their only source, with pure elements left over or the alloy's proportions shifted, the same cells would give 2.56 J/m², or less if those elements reacted in turn", "along (001) this ordered alloy is a stack of pure planes, and the search tried only three of each face's four endings, so which parent compound's layer meets the contact, and a surplus of up to a plane, may come from that limit or from only a slight preference"]}, "run_times": ["structure search with the learned potential PET-MAD (80 atoms): 540 s on 16 vCPUs (AMD EPYC).", "r²SCAN relaxation in our DFT code (80 atoms): 108 s on 16 vCPUs (Intel Xeon).", "r²SCAN single point in our DFT code (80 atoms): 306 s on 16 vCPUs (Intel Xeon)."]}